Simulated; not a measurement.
{"formula": "Ni2GeSe3", "space_group": "Imm2", "property": "altermagnetism and spin splitting", "method": {"name": "r²SCAN", "program": "dft", "known_error": "Its classing of a given order agreed with a second analysis for all 137 antiferromagnets in our tests, so it is as sure as the calculated order and structure."}, "notes": ["The remaining notes are on the crystal's structure and ground state.", "Without a U, r²SCAN can turn an insulating sulfide or selenide with moments into a metal, as r²SCAN did GaV₄S₈ in our tests, though most such metals had no gap in HSE06 either."], "caution": "The crystal's structure or ground state is in some doubt; see the notes after the results.", "structure": {"cell": {"a": 3.846, "b": 11.54, "c": 5.512}, "sites": [["Ni", "4d", 0, 0.3344, 0], ["Ge", "2a", 0, 0, 0.0327], ["Se", "2b", 0, 0.5, 0.2327], ["Se", "4d", 0, 0.1814, 0.2719]], "relaxed_in": "r²SCAN", "starting_structure": "a calculated one from the Alexandria database"}, "values": {"is_altermagnet": false, "largest_spin_moment_within_a_sphere_μB": 0.39}, "ground_state": {"method": "r²SCAN", "program": "dft", "energy_above_hull_meV_per_atom": 137, "magnetic_order": "antiferromagnetic", "kind_of_order_is_decided_in_this_method": false}, "notes_on_the_results": {"notes": ["In the calculated order, spins are parallel out to 3.85 Å, and opposed in all of the Ni–Ni pairs at 3.88 Å and in none at 5.42 Å. The real crystal's pattern can be another.", "It isn't an altermagnet, since a translation takes one spin's atoms to the other's, which makes the two spins' bands the same at every k-point. None of the orders that were searched is one.", "The remaining notes are on the crystal's structure and ground state.", "The magnetic order is undecided, since the lowest states are too close to rank with confidence. Only some starts reach its moments, and DFT often gives such a metal moments that the real one lacks, so this one's may not be real."]}}